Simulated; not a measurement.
{"formula": "Sc2FePt3Si4", "space_group": "P-4m2", "property": "Bader charges", "method": {"name": "r²SCAN, with Bader's analysis of the density", "program": "our DFT code", "known_error": "In our tests on over 100 crystals, our DFT code's and VASP's mean charges of an element differed by 0.01 e in the median, and by about 0.3 e at most, in perchlorates, where our DFT code's match a calculation with all the electrons."}, "notes": ["Sites are numbered by element in the order of the structure's list, and are given only where an element's atoms differ by 0.05 e or more.", "A range is over the atoms of one site, which the magnetic order or its distortion makes unlike.", "A Bader charge is not an oxidation state: in a salt it's usually smaller, and in an alloy it also counts how the atoms share the space.", "Our own script averages the atoms' charges, and gives any maximum of the density on a bond between two like atoms of a non-metal or metalloid to those atoms.", "Electrons between the atoms, as in an electride, count as an atom's unless the density has a maximum there.", "The values leave out spin–orbit coupling.", "The remaining notes are on the crystal's structure and ground state.", "r²SCAN puts the magnetic metals Cr, Fe and Co too low in energy beside many of their compounds, so one that has been made can seem unstable, most of all where that element is among its competing phases.", "r²SCAN can give a metal moments that are too large, or that the real one lacks, and can choose the wrong order."], "caution": "The crystal's structure or ground state is in some doubt; see the notes after the results.", "values": {"mean_charges_e": {"Sc": 1.67, "Fe": 0.11, "Pt": -2.24, "Si": 0.81}, "charges_of_unlike_sites_e": {"Pt1": -1.85, "Pt2": -2.43, "Si1": 1.21, "Si2": 1.22, "Si3": {"from": 0.34, "to": 0.48}}, "mean_basin_volumes_Å3": {"Sc": 11.2, "Fe": 12.5, "Pt": 25.0, "Si": 12.0}}, "structure": {"cell": {"a": 3.885, "c": 10.462}, "sites": [["Sc", "2g", 0, 0.5, 0.2336], ["Fe", "1a", 0, 0, 0], ["Pt", "1b", 0.5, 0.5, 0], ["Pt", "2g", 0, 0.5, 0.6384], ["Si", "1c", 0.5, 0.5, 0.5], ["Si", "1d", 0, 0, 0.5], ["Si", "2g", 0, 0.5, 0.8641]], "relaxed_in": "r²SCAN", "starting_structure": "a calculated one from the Alexandria database"}, "ground_state": {"method": "r²SCAN", "program": "our DFT code", "energy_above_hull_meV_per_atom": 70, "magnetic_order": "antiferromagnetic"}, "notes_on_the_results": {"notes": ["The remaining notes are on the crystal's structure and ground state.", "In its magnetic order, a distortion strains the crystal by up to 1.1% and shifts atoms by up to 0.05 Å, which is averaged out in the structure that is given."]}, "run_times": {"this_property": ["Our DFT code, r²SCAN single point with Bader charges (20 atoms, 300 k-points, spin-polarised): 99 s on 16 vCPUs (AMD EPYC)."]}}